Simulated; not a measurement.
{"formula": "Zr3IrS", "space_group": "Cmcm", "property": "surface energy and work function", "of": {"face": "(0 0 1)", "terminations": ["S, with Zr at 0.69 Å beneath it as cut", "Zr, with ZrIr at 1.67 Å beneath it as cut"]}, "method": {"name": "r²SCAN on a slab", "program": "dft", "known_error": "In our r²SCAN tests, work functions were 0.2 eV too low on average and up to 0.7 (37 faces of 16 crystals), and five elements' mean surface energies within 21% of measurement; compounds' are untested."}, "notes": ["The surface stress is rough: in our test on one face of a metal, it went from 0.8 to 1.9 N/m with the mesh and the thickness.", "The cut breaks 28.6 Zr–Zr (3.27 to 3.62 Å), 14.3 Zr–S (2.51 to 2.60 Å) and 9.5 Zr–Ir (3.25 Å) bonds per nm², for the two new faces together.", "The slab's two sides differ, so its energy and stress are their means, and any pair of numbers is in the order of the terminations.", "The slab is bare and stoichiometric. A learned potential (PET-OMat) chose its cut and starting positions, from which r²SCAN relaxed it, with its middle held. A reconstruction may have been missed, and no other thickness was tried.", "The values leave out spin–orbit coupling."], "values": {"mean_surface_energy_J_per_m2": 1.74, "work_function_eV": [4.39, 3.15], "mean_tensile_surface_stress_averaged_over_directions_N_per_m": 1.4, "outer_atoms_move_out_from_slab_middle_A": [{"S": 0.07}, {"Zr": -0.28}]}, "structure": {"cell": {"a": 3.52, "b": 11.934, "c": 9.412}, "sites": [["Zr", "4c", 0, 0.0744, 0.25], ["Zr", "8f", 0, 0.3502, 0.0728], ["Ir", "4c", 0, 0.7457, 0.25], ["S", "4a", 0, 0, 0]], "relaxed_in": "r²SCAN", "starting_structure": "a calculated one from the Open Quantum Materials Database", "slab": {"atoms": 20, "thickness_A": 18.8, "surface_cell": {"a": 3.52, "b": 6.22, "gamma": 73.6}}}, "ground_state": {"method": "r²SCAN", "program": "dft", "energy_above_hull_meV_per_atom": 10, "magnetic_order": "none"}, "notes_on_the_results": {"notes": ["Another cut of this face gives 1.66 J/m²."]}, "run_times": {"this_property": ["The learned potential PET-OMat, first guess at the structure, which DFT may not use (10 atoms): 11 s on 4 vCPUs (AMD EPYC).", "The learned potential PET-OMat, screening and relaxations of candidate slabs, 4 runs (at most 112 atoms): from 24 s (1 face) to 2.8 min (13 faces) on 16 vCPUs, summing to 4.5 min.", "r²SCAN relaxation in a fixed cell (40 atoms, 20 k-points, cell with vacuum, 7 steps): 6 s on one H100 GPU.", "r²SCAN relaxation in a fixed cell, 3 runs (cell with vacuum, 7 steps): from 61 s (40 atoms, 36 k-points) to 95 s (60 atoms, 16 k-points) on 16 vCPUs, summing to 4.1 min.", "r²SCAN single point, 6 runs: from 17 s (10 atoms, 1,008 k-points) to 85 s (20 atoms, 144 k-points, cell with vacuum) on 16 vCPUs (Intel Xeon), summing to 5.8 min.", "r²SCAN single point, 2 runs: 52 s (10 atoms, 1,050 k-points) and 1.9 min (20 atoms, 504 k-points) on 4 vCPUs (AMD EPYC 9R45).", "Together these used 4.0 vCPU-hours and 6 s of an H100.", "These runs were for 4 cuts of its faces together."]}}